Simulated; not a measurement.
{"formula": "BaNi2P2", "space_group": "I4/mmm", "property": "electron–phonon coupling and superconductivity", "method": {"name": "Harmonic phonons and their coupling to the electrons by linear response in r²SCAN, without spin–orbit coupling, and then the isotropic Eliashberg equations, with an assumed μ* of 0.13, the conventional value (arXiv:cond-mat/9604124), which we take at the phonons' root mean square energy", "program": "dft", "known_error": "In our tests on 39 superconductors it gave 0.3 to 5.5 times the measured transition temperature, and typically 1.3 times, on 20 its λ was typically 1.5 times the value inferred from experiment, and a few metals that hardly superconduct, or don't, got transitions of up to 12 K."}, "notes": ["The mesh of phonons stands for a supercell 11 Å wide. The electrons' smearing of 0.4 eV, with which the phonons were calculated, can hide a weak charge-density wave. For the sums over the Fermi surface, the phonons and their coupling were interpolated onto a much denser mesh.", "Spin fluctuations are left out, and if they are strong here they would lower the transition, or remove it.", "In our test, V and two compounds of Ni got three to five times their measured transitions, and other crystals that are rich in V, Cr or Ni may too.", "Our own script gets the gap at 0 K, which is Δ and not 2Δ, from the isotropic transition by Mitrović's fit, the coherence length from that gap, and the penetration depth from λ and the plasma energy, as means over directions for a crystal without defects."], "caution": "Some of these results are doubtful; see the notes after them.", "values": {"electron_phonon_coupling_lambda": 0.65, "lambda_by_the_element_that_moves": {"Ba": 0.14, "Ni": 0.31, "P": 0.2}, "three_lowest_branches_share_of_lambda_percent": 24, "most_strongly_coupled_share_of_the_zone_that_gives_half_of_lambda_percent": 41, "superconducting_temperature_K": 3.4, "superconducting_temperature_at_other_mu_star_K": {"0.10": 4.8, "0.16": 2.3}, "superconducting_temperature_anisotropic_K": 3.7, "superconducting_temperature_by_mcmillans_formula_K": 3.8, "superconducting_temperature_by_allen_and_dynes_formula_K": 4.0, "superconducting_gap_meV": 0.53, "gap_spread_percent": 50, "london_penetration_depth_nm": 51, "coherence_length_nm": 120, "sommerfeld_coefficient_with_phonon_enhancement_mJ_per_K2_per_mol_of_formula_units": 13, "states_of_both_spins_at_fermi_level_per_eV_per_atom": 0.65, "plasma_energy_eV": 5.0, "root_mean_square_fermi_speed_1e6_m_per_s": 0.52, "coupling_weighted_logarithmic_mean_phonon_energy_meV": 15, "coupling_weighted_root_mean_square_phonon_energy_meV": 21, "lambda_times_mean_square_phonon_energy_meV2": 280, "phonon_energy_below_which_half_of_lambda_lies_meV": 13, "highest_phonon_energy_meV": 42}, "structure": {"cell": {"a": 3.906, "c": 12.024}, "sites": [["Ba", "2a", 0, 0, 0], ["Ni", "4d", 0, 0.5, 0.25], ["P", "4e", 0, 0, 0.3398]], "relaxed_in": "r²SCAN", "starting_structure": "a calculated one from the Materials Project"}, "measured": ["The measured superconducting critical temperature is 2.5 K, by dc magnetisation, on a polycrystal (Hirai et al., arXiv:1208.0311, 2012).", "Another published value of the superconducting critical temperature is 3 K (quoted by Goetsch et al., arXiv:1112.1864, 2011)."], "ground_state": {"method": "r²SCAN", "program": "dft", "energy_above_hull_meV_per_atom": 0, "magnetic_order": "none"}, "notes_on_the_results": {"notes": ["The anisotropic transition temperature is from equations that let the gap vary over the Fermi surface, and follow the density of states away from the Fermi level. At a quarter of that temperature, the middle 90% of the states at the Fermi level have gaps of 0.40 to 0.68 meV, a spread of 50% of their mean.", "With an eighth of the points on the mesh for the Fermi surface, λ comes out within 1%, and the transition within 0.1 K. The full mesh's density of states is within 3% of the converged one. The phonons' own mesh wasn't refined. At q = (0.5, 0, 0.5) in the reciprocal axes of the cell that is given, where a distortion would double the primitive cell, the phonons are merely interpolated, so an instability there could be missed."]}, "run_times": {"this_property": ["r²SCAN single point, 2 runs (5 atoms): 6 s (100 k-points) and 9 s (972 k-points) on 4 vCPUs (AMD EPYC).", "r²SCAN relaxation (5 atoms, 400 k-points, 5 steps): 11 s on 4 vCPUs (AMD EPYC).", "r²SCAN DFPT electron–phonon coupling with its ground state, Boltzmann resistivity and Eliashberg equations (5 atoms, 432 k-points, 16-point q-mesh, 8,192-point fine k- and q-mesh): 43 min on 16 vCPUs (AMD EPYC).", "Together these used 11 vCPU-hours."]}}